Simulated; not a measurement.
{"step": "TiF4* + H* → TiF3* + HF*", "face": "Ti₅Si₃(0001)", "about": "Part of a network of reactions for the thermal atomic layer deposition of Ti5Si3 on itself. The slab was cut from the crystal at rev-vdW-DF2's lattice (a = 7.444, c = 5.105 Å), and is 7.7 Å thick, with its lowest 53% of atoms held and Si and Ti outermost. In rev-vdW-DF2 it had the lowest surface energy of 13 endings of 3 low-index faces that aren't polar, each in its smallest cell, at chemical potentials midway between those of the film's equilibria with its two neighbouring solids. It's a magnet in rev-vdW-DF2, with up to 0.3 μB on an atom, and the learned potentials that proposed its structures take no spin. In rev-vdW-DF2's tests of this slab with Cl, CO and an adatom, a finer k-mesh than the energies' moved an energy of adsorption by up to 0.005 eV (0.2%), and more held layers by 0.08 eV (3.8%), where the percentages are of those energies' mean size. The moments lie in the slab's held underside, and the calculated crystal has none. They vary by a few μB a cell with the method and the k-mesh, at little cost in energy. r²SCAN+rVV10 would make the clean slab a stronger magnet, and 10 meV an atom lower than without spin, but that state isn't used.", "method": "Plane-wave PAW DFT in our DFT code. rev-vdW-DF2 made the structures and vibrations, from starts that learned potentials proposed, and r²SCAN+rVV10, optB88-vdW and RPBE are single points on those structures. optB88-vdW is close kin to rev-vdW-DF2, so their agreement shows little, and RPBE has no dispersion, so it binds large fragments too weakly. A star marks what is adsorbed. Each fragment is alone in its cell on a clean face, where a film that grows is crowded and rough. Energies are electronic, with no zero-point energy unless they say so. The slab is Ti54Si36, with its lowest 48 atoms held, in a cell of 1.44 nm² by 25 Å, with a dipole correction. Its k-mesh is 2×2 shifted for structures and 3×3 shifted for energies, which are extrapolated from a Gaussian smearing of 0.2 eV. Each energy had a search for lower electronic states. rev-vdW-DF2's also tested for a magnet, and the other methods have spin only where it found one. Wavenumbers are with the slab held still, so by the reduced mass the stretch of a bond to one of its atoms is too low, by up to about half where that atom is much the lighter. Reactants and products are each at their lowest found, and apart, from runs that aren't among those timed here. For a metal complex that any cycle doses, a whole silane, H2, O2, O3 and N2O, that is only among the forms in which it lands from the gas. Atoms count as bonded within 1.22 times the sum of their covalent radii plus 0.1 Å, and hollows of different stacking aren't told apart.", "search": "The learned potential PET-MAD began 18 scans and 40 guesses with the bonds half made, and refined the lowest. Another learned potential climbed from 32 copies of the lowest tops. DFT tried 2 of the lowest paths, and a lower one may exist. Moves between sites and conformers are taken to be faster than the step. One calculator jumped between all these structures, which is the likely cause of any warning on its trajectory's energy.", "known_errors": ["Against 15 barriers of small molecules on Ru, Rh, Ir and NiAl, derived from measurements (three are those of functionals that match molecular beams, one of them RPBE), the mean absolute error was 0.41 eV (46% of the mean size) in rev-vdW-DF2, 0.50 (55%) in r²SCAN+rVV10, 0.35 (39%) in optB88-vdW and 0.16 (18%) in RPBE. On average rev-vdW-DF2 put the 7 from the gas 0.56 eV (77%) too low, the 5 splittings on the surface 0.29 eV (31%) too low and the 3 recombinations 0.28 eV (22%) too high. In rev-vdW-DF2, 29 differences between them of over 0.2 eV (0.87 on average) were 58% off, and 86% had the right sign. So rev-vdW-DF2 missed our pass mark (0.2 eV and 25%, with differences under 50% off and 85% right in sign). RPBE met it. Trends between faces are barely tested. No measured case had a halogen, a precursor or a large ligand, or was on Mo or a silicide.", "In all 26 whole reactions that were checked against tabulated enthalpies (of metal halides, carbonyls and RuO₄), all four methods put the way from the gaseous precursor to the film too far uphill, by a mean 1.6 to 1.9 eV a molecule (47% to 57% of the mean size). Their spread doesn't show this error, and how it's shared among the steps is unknown.", "A random 162 steps were searched again on PET-MAD alone, about three times as hard and from another seed. In rev-vdW-DF2 its top was over 0.1 eV lower (about 14% of a typical barrier) in 24, and that much higher in 11. Only 10 of the lower ones were converged saddles that lead to the products, and those were at most 0.5 eV lower.", "As a test of the program alone, VASP made r²SCAN+rVV10 single points on the same structures for 1099 steps of smaller fragments without spin. Its barriers differed from our DFT code's by a mean 0.004 eV (0.6% of their mean size), and by at most 0.03."], "outcome": "The top is a saddle that was converged on DFT's forces, with a negative curvature along its mode. DFT relaxations from its two sides gave the structures before and after it. Those could stop at 0.05 eV/Å, so either may be a shelf and no true minimum.", "top_above_the_reactants_eV": {"rev-vdW-DF2": 2.83, "r²SCAN+rVV10": 2.99, "optB88-vdW": 2.94, "RPBE": 2.7, "range": "0.29 eV, 10% of their mean size (0.16 eV without RPBE)"}, "reaction_energy_eV": {"rev-vdW-DF2": 2.15, "r²SCAN+rVV10": 2.27, "optB88-vdW": 2.27, "RPBE": 1.89, "range": "0.38 eV, 18% of their mean size (0.12 eV without RPBE)", "signs": "agree"}, "rates": {"about": "By transition-state theory, at kT/h over the highest in free energy of the top and the two sides, with no tunnelling, diffusion or count of equivalent paths. Where two fragments meet, a constant is per site, and is to be multiplied by both coverages. The adsorbate's atoms vibrate harmonically on a rigid slab, with imaginary modes and those under 50 cm⁻¹ raised to that, which understates the entropy of what is loosely bound.", "°C": [200, 300, 400], "forward": {"rev-vdW-DF2_zero_point_change_to_the_top_eV": -0.1, "rev-vdW-DF2_prefactor_over_the_top_at_300_°C_per_s": "5.0e+12", "log10_rate_constant_per_s": {"rev-vdW-DF2": [-16.5, -11.3, -7.7], "r²SCAN+rVV10": [-18.2, -12.7, -8.9], "optB88-vdW": [-17.7, -12.3, -8.5], "RPBE": [-15.1, -10.2, -6.7], "range": [3.1, 2.5, 2.2], "range_without_RPBE": [1.7, 1.4, 1.2]}}, "backward": {"rev-vdW-DF2_zero_point_change_to_the_top_eV": -0.1, "rev-vdW-DF2_prefactor_over_the_top_at_300_°C_per_s": "1.3e+12", "log10_rate_constant_per_s": {"rev-vdW-DF2": [5.9, 7.0, 7.7], "r²SCAN+rVV10": [5.5, 6.7, 7.5], "optB88-vdW": [6.0, 7.1, 7.8], "RPBE": [4.5, 5.8, 6.8], "range": [1.5, 1.3, 1.0], "range_without_RPBE": [0.5, 0.4, 0.3]}}}, "in_rev-vdW-DF2": {"apart": {"TiF4*": "Ti to 1 Si and 2 Ti; F to 3 Ti; F to 1 Ti (×2)", "H*": "H to 3 Ti", "TiF3*": "Ti to 3 Si and 4 Ti; F to 1 Ti (×3)", "HF*": "F to 1 Ti"}, "along_the_path": {"before": {"eV_against_the_top_on_the_structures_mesh": -2.48, "parting_Ti1–F3_Å": 1.8, "forming_F3–H6_Å": 5.17, "bonded": "Ti to 3 Si and 4 Ti; F to 1 Ti (×3); H to 3 Ti"}, "top": {"eV_against_the_top_on_the_structures_mesh": 0.0, "parting_Ti1–F3_Å": 2.1, "forming_F3–H6_Å": 1.23, "bonded": "Ti to 3 Si and 4 Ti; F to 1 Ti (×3); H to 1 Si"}, "after": {"eV_against_the_top_on_the_structures_mesh": -0.65, "parting_Ti1–F3_Å": 4.47, "forming_F3–H6_Å": 0.97, "bonded": "Ti to 3 Si and 4 Ti; F to 1 Ti (×4)"}}, "at_the_top": {"bonds_to_the_slab_Å": {"Ti1–Ti(s)": [2.72, 3.02, 3.07, 3.22], "Ti1–Si(s)": [2.73, 3.06, 3.11], "F2–Ti(s)": [1.99], "F4–Ti(s)": [2.01], "F5–Ti(s)": [2.06], "H6–Si(s)": [1.85]}, "own_bonds_Å": {"Ti1–F2": 2.0, "Ti1–F3": 2.1, "Ti1–F4": 2.0, "Ti1–F5": 1.98, "F3–H6": 1.23}, "bader_charge_e": -1.01, "bader_charges_e": {"Ti1": 1.66, "F2": -0.72, "F3": -0.67, "F4": -0.72, "F5": -0.73, "H6": 0.18}, "work_function_eV": {"clean": 4.54, "with_it": 4.8}, "d_band_centre_of_the_bonded_atoms_when_clean_eV": 1.02, "moment_of_the_cell_μB": {"clean": 2.07, "with_it": 1.35}, "largest_move_of_a_slab_atom_Å": 0.42, "wavenumbers_cm-1": "1088i 109 112 138 166 168 207 214 259 276 322 342 371 417 434 468 685 958", "structure_Å": "Ti1 0.00 0.00 1.53; F2 -1.19 1.57 1.89; F3 -1.65 -0.82 2.54; F4 0.41 -1.94 1.84; F5 1.77 0.77 1.98; H6 -2.00 -1.41 1.52; Ti(s) 0.21 0.09 -1.17; Ti(s) -1.88 1.93 0.05; Ti(s) 2.71 1.06 0.17; Ti(s) -0.20 -2.62 0.05; Si(s) -1.97 -0.76 -0.20; Si(s) 0.59 2.45 -0.28; Si(s) 2.10 -1.34 -0.25"}}, "doubts": ["Some of these results are doubtful; see the notes after them."], "notes_on_the_results": {"doubts": ["TiF4* has no spin in r²SCAN+rVV10, which would make the slab a stronger magnet. Its energy includes rev-vdW-DF2's change with spin less the clean slab's, of -0.03 eV.", "TiF4* had the program's warning on its electronic state: unconfirmed state.", "H* has no spin in r²SCAN+rVV10, which would make the slab a stronger magnet. Its energy includes rev-vdW-DF2's change with spin less the clean slab's, of -0.03 eV.", "H* had the program's warning on its electronic state: changed order, unconfirmed state.", "TiF3* has no spin in r²SCAN+rVV10, which would make the slab a stronger magnet. Its energy includes rev-vdW-DF2's change with spin less the clean slab's, of -0.01 eV.", "TiF3* had the program's warning on its electronic state: unconfirmed state.", "HF* has no spin in r²SCAN+rVV10, which would make the slab a stronger magnet. Its energy includes rev-vdW-DF2's change with spin less the clean slab's, of -0.01 eV.", "HF* had the program's warning on its electronic state: unconfirmed state.", "The top has no spin in r²SCAN+rVV10, which would make the slab a stronger magnet. Its energy includes rev-vdW-DF2's change with spin less the clean slab's, of -0.01 eV.", "The top had the program's warning on its electronic state: unconfirmed state."]}, "run_times": ["a search for a fragment's poses with the learned potential PET-MAD (95 atoms): 991 s on 16 vCPUs (AMD EPYC).", "a search for a step's saddles with the learned potential PET-MAD (96 atoms): 1,631 s on 16 vCPUs (Intel Xeon).", "rev-vdW-DF2 search for a saddle and its ends in our DFT code, with the learned potential PET-MAD choosing the steps, 2 runs (96 atoms): 4,621 to 13,355 s each on 16 vCPUs (Intel Xeon).", "rev-vdW-DF2 relaxation of a slab in our DFT code (90 atoms): 360 s on 16 vCPUs (AMD EPYC).", "rev-vdW-DF2 single point on a slab in our DFT code, with a search for lower electronic states, 5 runs (90 to 96 atoms): 38 to 9,352 s each on 16 vCPUs (AMD EPYC, Intel Xeon).", "r²SCAN+rVV10 single point on a slab in our DFT code, with a search for lower electronic states, 2 runs (90 to 96 atoms): 309 to 334 s each on 16 vCPUs (AMD EPYC, Intel Xeon).", "optB88-vdW single point on a slab in our DFT code, with a search for lower electronic states, 2 runs (90 to 96 atoms): 889 to 1,011 s each on 16 vCPUs (AMD EPYC).", "RPBE single point on a slab in our DFT code, with a search for lower electronic states, 2 runs (90 to 96 atoms): 1,175 to 2,556 s each on 16 vCPUs (AMD EPYC, Intel Xeon).", "searches for saddles and their ends with a learned potential, and not DFT (96 atoms): 22 s on one shared H100.", "rev-vdW-DF2 force constants of an adsorbate by finite differences in our DFT code (96 atoms): 1,639 s on 16 vCPUs (AMD EPYC)."]}